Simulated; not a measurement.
{"formula": "TlLuSe2", "space_group": "R-3m", "property": "infrared spectrum", "method": {"name": "r²SCAN+rVV10, from the harmonic vibrations at Γ and the Born charges, with the response to a field in r²SCAN", "program": "dft", "known_error": "In our tests of r²SCAN on 200 measured infrared and Raman lines of 41 crystals, half of the frequencies were within 1.6% and nine in ten within 7%, soft ones worst, but no intensity was compared with a measurement."}, "notes": ["By symmetry, the optical modes are A1g + Eg, seen in Raman spectra alone; and 2A2u + 2Eu, seen in infrared spectra alone.", "Only a few kinds of bond are examined in naming a mode's motion, so it may also stretch others.", "The lines are at their harmonic, transverse frequencies. Stability away from Γ wasn't calculated. Intensities are areas, averaged over directions and for a mole of the formula as it's written. A relative one has the largest as 100, and is null where symmetry forbids the line. Brackets give the direction of the field that is absorbed. Only the main shares of the kinetic energy are given.", "The values leave out spin–orbit coupling.", "The remaining notes are on the crystal's structure and ground state.", "The gap in r²SCAN+rVV10 is typically 20 to 30% too narrow, by our tests.", "With spin–orbit coupling a gap in r²SCAN+rVV10 is usually too narrow, so it needn't be nearer the real one than the gap without."], "values": {"infrared_active_lines": 4, "strongest_line_cm-1": 128, "its_intensity_km_per_mol": 615, "total_intensity_km_per_mol": 957, "highest_polar_longitudinal_frequency_cm-1": 201, "lines": [{"frequency_cm-1": 43, "symmetry": "Eu (⊥ c)", "relative_intensity": 4, "raman_active": false, "kinetic_energy": "Tl 62%, Lu 25%"}, {"frequency_cm-1": 67, "symmetry": "A2u (∥ c)", "relative_intensity": 23, "raman_active": false, "kinetic_energy": "Tl 60%, Se 31%"}, {"frequency_cm-1": 128, "symmetry": "Eu (⊥ c)", "relative_intensity": 100, "raman_active": false, "kinetic_energy": "Se 57%, Lu 43%", "motion": "stretches Lu–Se"}, {"frequency_cm-1": 134, "symmetry": "Eg", "relative_intensity": null, "raman_active": true, "kinetic_energy": "Se 100%"}, {"frequency_cm-1": 166, "symmetry": "A2u (∥ c)", "relative_intensity": 28, "raman_active": false, "kinetic_energy": "Lu 58%, Se 40%", "motion": "stretches Lu–Se"}, {"frequency_cm-1": 172, "symmetry": "A1g", "relative_intensity": null, "raman_active": true, "kinetic_energy": "Se 100%"}]}, "structure": {"cell": {"a": 4.051, "c": 23.132}, "sites": [["Tl", "3a", 0, 0, 0], ["Lu", "3b", 0, 0, 0.5], ["Se", "6c", 0, 0, 0.234]], "relaxed_in": "r²SCAN+rVV10", "starting_structure": "a calculated one from the Materials Project"}, "ground_state": {"method": "r²SCAN+rVV10", "program": "dft", "energy_above_hull_meV_per_atom": 0, "magnetic_order": "none"}, "notes_on_the_results": {"notes": ["The Born charges, as means over directions and each element's atoms, are 2.23 for Tl, 3.67 for Lu and −2.95 for Se. A line's dipole needn't follow from the mean Born charges, since their principal values run from 1.69 to 3.32 for Tl and from 2.71 to 4.15 for Lu."]}, "run_times": {"this_property": ["r²SCAN+rVV10 finite-difference Γ-point phonons with their ground state (4 atoms, 196 k-points): 8 s on 16 vCPUs (AMD EPYC).", "r²SCAN DFPT permittivity and Born charges with their ground state (4 atoms, 196 k-points, further k-points of its own for the field's response): 59 s on 4 vCPUs (AMD EPYC).", "Together these used 6.1 vCPU-minutes."]}}